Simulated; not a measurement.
{"formula": "La4Te3", "space_group": "C2/m", "property": "plasma frequency and Fermi velocity", "method": {"name": "r²SCAN+rVV10", "program": "The DFT code and BoltzTraP2 26.3.1", "known_error": "In our tests on 28 metals, its plasma frequencies missed the measured ones by 13% in the median and were mostly too high, most of all in the magnets Fe and FeSn, at 1.7 and 2.6 times the measured."}, "notes": ["BoltzTraP2 interpolated the bands from 6994 irreducible k-points. The sums over the Fermi surface are at 300 K, without spin–orbit coupling. The plasma frequency is Drude's, unscreened. All electrons are taken to have one mean free path λ, which isn't calculated. Correlations that make electrons heavier are left out.", "These are the figures of the magnetic order that is given, and can change much with that order."], "caution": "The crystal's structure or ground state is in some doubt; see the notes after the results.", "structure": {"cell": {"a": 7.636, "b": 4.402, "c": 15.055, "beta": 100.05}, "sites": [["La", "4i", 0.1377, 0, 0.3989], ["La", "4i", 0.2872, 0, 0.8679], ["Te", "2a", 0, 0, 0], ["Te", "4i", 0.4256, 0, 0.2661]], "relaxed_in": "r²SCAN+rVV10", "starting_structure": "a calculated one from the Alexandria database"}, "values": {"plasma_frequency_eV": 2.39, "rms_fermi_velocity_1e5_m_per_s": 3.47, "resistivity_times_mean_free_path_1e-16_ohm_m2": 33.1, "lowest_plasma_frequency_eV": 2.09, "highest_plasma_frequency_eV": 2.55, "resistivity_times_mean_free_path_along_best_axis_1e-16_ohm_m2": 29.3, "resistivity_times_mean_free_path_along_worst_axis_1e-16_ohm_m2": 40.5}, "ground_state": {"method": "r²SCAN+rVV10", "program": "dft", "energy_above_hull_meV_per_atom": 74, "magnetic_order": "antiferromagnetic", "kind_of_order_is_decided_in_this_method": false}, "notes_on_the_results": {"notes": ["The plasma frequency is 2.55 eV at 10° from [10−1], 2.51 along b and 2.09 at 26° from [101], with a root mean square of 2.39. On their own k-mesh, these sums have 0.65 states per eV and atom at the Fermi level.", "The resistivity times λ is 29.3 × 10⁻¹⁶ Ω m² along b, 31.5 at 24° from [10−1] and 40.5 at 13° from [101], with a harmonic mean of 33.1.", "The remaining notes are on the crystal's structure and ground state.", "The crystal's structure is within 0.1 Å of space group R-3m.", "The crystal's relaxation began in space group R-3m with 7 atoms in the primitive cell, and didn't keep that symmetry.", "Another structure of this formula, one from Alexandria in space group I-43d, lies 44 meV per atom below the crystal.", "The magnetic order is undecided, since a start with parallel spins from this structure ends lower. Only some starts reach its moments, and DFT often gives such a metal moments that the real one lacks, so this one's may not be real.", "Against the structure on which the magnetic orders were first compared, the lowest one's relaxation strains the crystal by up to 8.4% and shifts atoms by up to 0.99 Å.", "Relaxed from the crystal's structure, a start with parallel spins ends as low or lower, so the magnetic order is in doubt."]}, "run_times": {"this_property": ["r²SCAN+rVV10 single point with band energies, 24 runs (14 atoms, 256 k-points, spin-polarised): from 1.9 min (bands at 128 k-points) to 5.5 min (bands at 474 k-points) on 16 vCPUs (Intel Xeon), summing to 89 min.", "BoltzTraP2, band interpolation and Boltzmann transport, 5 runs (14 atoms): from 3 s (14 bands, 59 irreducible k-points) to 33 s (16 bands, 2,436 irreducible k-points) on 4 vCPUs (Intel Xeon), summing to 53 s.", "BoltzTraP2, band interpolation and Boltzmann transport (14 atoms, 16 bands, 6,994 irreducible k-points): 2.0 min on 32 vCPUs (Intel Xeon).", "Together these used 25 vCPU-hours."]}}